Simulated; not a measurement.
{"formula": "YCuGeSe3", "space_group": "Cmcm", "property": "electric field gradients and quadrupole couplings", "method": {"name": "r²SCAN", "program": "dft", "known_error": "In our tests on 74 crystals, 83 quadrupole couplings of various elements lay typically 10% from the measured ones, and within 25% four times in five, though small ones can be far off."}, "notes": ["The gradients are for atoms at rest. Vzz is the tensor's principal value of largest size. A coupling is the size of eQVzz/h, for the isotope's tabulated quadrupole moment Q (Stone, IAEA, INDC(NDS)-0833, 2021). A site's number counts its element's sites in the structure's order.", "The remaining notes are on the crystal's structure and ground state.", "r²SCAN puts Cu's and Ag's filled d levels too high, so such a compound's gap is typically 0.6 to 1.1 eV too narrow, and can close."], "caution": "The crystal's structure or ground state is in some doubt; see the notes after the results.", "values": {"sites": {"Y": {"Vzz_1e21_V_per_m2": -1.82, "asymmetry": 0.17}, "Cu": {"Vzz_1e21_V_per_m2": 1.14, "asymmetry": 0.13, "Vzz_axis": "along a", "isotope": "63Cu", "quadrupole_coupling_size_MHz": 6.07, "highest_NQR_line_MHz": 3.04}, "Ge": {"Vzz_1e21_V_per_m2": 1.21, "asymmetry": 0.23, "isotope": "73Ge", "quadrupole_coupling_size_MHz": 5.75, "highest_NQR_line_MHz": 0.954}, "Se1": {"Vzz_1e21_V_per_m2": -11.9, "asymmetry": 0.4}, "Se2": {"Vzz_1e21_V_per_m2": 10.0, "asymmetry": 0.56}}}, "structure": {"cell": {"a": 3.896, "b": 13.548, "c": 10.702}, "sites": [["Y", "4a", 0, 0, 0], ["Cu", "4c", 0, 0.4633, 0.25], ["Ge", "4c", 0, 0.8096, 0.25], ["Se", "4c", 0, 0.075, 0.25], ["Se", "8f", 0, 0.3544, 0.0673]], "relaxed_in": "r²SCAN", "starting_structure": "a calculated one from the Open Quantum Materials Database"}, "ground_state": {"method": "r²SCAN", "program": "dft", "energy_above_hull_meV_per_atom": 146, "magnetic_order": "none"}, "notes_on_the_results": {"notes": ["By Löwdin's projections, Cu's d orbitals hold 9.71 electrons, and dxy + dx²−y² − (dxz + dyz)/2 − dz² is +0.03, with z along the axis of Vzz. These counts move charge from anions to cations, so they compare only between sites with like neighbours, and to about 0.03 electron. A positive imbalance makes Vzz more positive, but uneven p orbitals, which aren't counted, often outweigh it.", "The remaining notes are on the crystal's structure and ground state.", "The crystal's relaxation moved far from the starting structure."]}, "run_times": {"this_property": ["r²SCAN single point with electric field gradients (12 atoms, 180 k-points): 27 s on 4 vCPUs (AMD EPYC).", "r²SCAN single point (12 atoms, 180 k-points): 41 s on 4 vCPUs (AMD EPYC).", "Together these used 4.5 vCPU-minutes."]}}